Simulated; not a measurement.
{"formula": "TlHgCl3", "space_group": "Pnma", "property": "the gap and the moments in a hybrid functional", "method": {"name": "a hybrid functional, starting from the crystal as relaxed in r²SCAN+rVV10", "program": "dft", "settings": {"hybrid": "PBE0"}, "run_in": "PBE0", "as_run": ["The DFT code calculated the crystal as relaxed in r²SCAN+rVV10, with no atom moved, in PBE0, which has 25% exact exchange at every range, with the rest of exchange and correlation from PBE."], "in_general": "Bands and any moments are made self-consistent in the hybrid from the ground state's magnetic order, with atoms held and without spin–orbit coupling. The less a crystal screens, the more exact exchange it needs. In our tests against 125 nonmagnetic solids' measured gaps, HSE06 was mostly nearer where PBE0 gave under 5 eV, which averaged 0.5 too wide. PBE0 was nearer above. Beyond 6.5 eV both fell short. The DFT code gives the levels and the moments, and our own scripts find the band edges among them.", "caveats": ["Spin–orbit coupling, which is left out, may narrow this gap. In our tests on 202 insulators with thallium, pooled over methods from PBE and r²SCAN to hybrids and G₀W₀, it took 0.15 eV off the gap in the median, and up to 1.0."]}, "notes": ["The DFT code calculated the crystal as relaxed in r²SCAN+rVV10, with no atom moved, in PBE0, which has 25% exact exchange at every range, with the rest of exchange and correlation from PBE."], "values": {"band_gap_by_PBE0_in_eV": 4.16}, "structure": {"cell": {"a": 8.911, "b": 4.275, "c": 14.072}, "sites": [["Tl", "4c", 0.0601, 0.25, 0.1704], ["Hg", "4c", 0.3268, 0.25, 0.95], ["Cl", "4c", 0.2201, 0.25, 0.7909], ["Cl", "4c", 0.3441, 0.25, 0.5134], ["Cl", "4c", 0.4594, 0.25, 0.1044]], "relaxed_in": "r²SCAN+rVV10", "starting_structure": "a calculated one from the Materials Project"}, "notes_on_the_results": {"notes": ["Band gap (PBE0): 4.16 eV, direct, at the zone-boundary point k = (0, 0, 0.5). Spin–orbit coupling, which is left out, may narrow this gap. In our tests on 202 insulators with thallium, pooled over methods from PBE and r²SCAN to hybrids and G₀W₀, it took 0.15 eV off the gap in the median, and up to 1.0. r²SCAN+rVV10's own gap is 2.76 eV, and direct. Here k is in the reciprocal axes of the conventional cell."]}, "run_times": {"this_calculation": ["PBE0 single point with band energies (20 atoms, 24 k-points, bands at 7 k-points): 45 s on 32 vCPUs (AMD EPYC)."]}}